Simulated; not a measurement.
{"formula": "C15H14O3", "space_group": "Pc", "property": "spin–orbit splittings at the band edges", "method": {"name": "r²SCAN with spin–orbit coupling", "program": "dft", "known_error": "In our tests on 11 semiconductors with no atom heavier than tellurium, r²SCAN's split-off energies were typically 5% under the measured ones (in Carrier and Wei, arXiv:cond-mat/0403409), while its gaps are usually too narrow, and its spin splittings have had only one test against measurement (Sakano et al., arXiv:1205.3005)."}, "notes": ["The bands, and so the gap, were made self-consistent with spin–orbit coupling, with no atom moved.", "Coordinates of k are in the reciprocal axes of the conventional cell.", "The remaining notes are on the crystal's structure and ground state.", "In a crystal of molecules, the gap in r²SCAN+rVV10 was typically 35 to 45% narrower than by G₀W₀ in our tests."], "values": {"r²SCAN_gap_without_the_coupling_eV": 2.42, "r²SCAN_gap_with_the_coupling_eV": 2.42, "valence_top_at": "zone-boundary point k = (0.5, 0, 0)", "conduction_bottom_at": "near k = (0.48, 0.46, −0.44)", "valence_spin_splitting_meV": 0, "valence_spin_splitting_coefficient_α_eV_Å": "under 0.05", "conduction_spin_splitting_meV": 0}, "structure": {"cell": {"a": 13.013, "b": 6.676, "c": 6.493, "beta": 96.75}, "sites": [["C", "2a", 0, 0.168, 0], ["C", "2a", 0.0524, 0.3105, 0.6905], ["C", "2a", 0.08, 0.2371, 0.8914], ["C", "2a", 0.1891, 0.2373, 0.9855], ["C", "2a", 0.2095, 0.287, 0.1984], ["C", "2a", 0.2658, 0.1975, 0.8607], ["C", "2a", 0.3009, 0.3096, 0.3231], ["C", "2a", 0.3739, 0.2036, 0.9019], ["C", "2a", 0.4076, 0.2856, 0.2902], ["C", "2a", 0.4376, 0.2424, 0.0829], ["C", "2a", 0.5875, 0.2056, 0.9055], ["C", "2a", 0.7399, 0.3145, 0.4332], ["C", "2a", 0.8726, 0.2416, 0.7085], ["C", "2a", 0.8984, 0.1678, 0.9096], ["C", "2a", 0.9505, 0.3158, 0.5989], ["H", "2a", 0.0175, 0.1077, 0.1553], ["H", "2a", 0.1121, 0.3692, 0.6041], ["H", "2a", 0.141, 0.3166, 0.2743], ["H", "2a", 0.2384, 0.1541, 0.7026], ["H", "2a", 0.295, 0.3557, 0.4817], ["H", "2a", 0.4134, 0.1743, 0.7668], ["H", "2a", 0.5637, 0.3193, 0.789], ["H", "2a", 0.5687, 0.0559, 0.8441], ["H", "2a", 0.6559, 0.304, 0.4094], ["H", "2a", 0.67, 0.216, 0.9536], ["H", "2a", 0.7642, 0.4709, 0.4258], ["H", "2a", 0.7737, 0.2283, 0.3143], ["H", "2a", 0.8374, 0.1082, 0.9921], ["H", "2a", 0.9331, 0.3761, 0.4439], ["O", "2a", 0.4765, 0.3039, 0.4389], ["O", "2a", 0.5402, 0.2397, 0.0907], ["O", "2a", 0.7711, 0.2326, 0.6342]], "relaxed_in": "r²SCAN+rVV10", "starting_structure": "a measured one from the Crystallography Open Database"}, "ground_state": {"method": "r²SCAN+rVV10", "program": "dft", "energy_above_hull_meV_per_atom": 237, "magnetic_order": "none"}, "notes_on_the_results": {"notes": ["Without the coupling, neither edge is a threefold level that lies clear of the other bands, so no split-off energy is given.", "Spins at the valence edge: the band's two branches lie within 1 meV of each other. Near the zone-boundary point k = (0.5, 0, 0) they have no splitting that is linear in k, or one with a coefficient under 0.05 eV Å.", "Spins at the conduction edge: the band's two branches lie within 1 meV of each other. At the zone-boundary point k = (0.5, 0.5, −0.5) the level is fourfold, or nearly, so no one linear coefficient describes it.", "The remaining notes are on the crystal's structure and ground state.", "Its volume ends 7% smaller than in the measured structure from which it began. The calculation leaves out thermal and zero-point expansion."]}, "run_times": {"this_property": ["r²SCAN single point, 2 runs (64 atoms): 11 s (18 k-points) and 38 s (72 k-points) on 16 vCPUs (Intel Xeon).", "r²SCAN single point with band energies, 2 runs (64 atoms, 18 k-points): 20 s (bands at 22 k-points) and 59 s (bands at 57 k-points) on 16 vCPUs (Intel Xeon).", "r²SCAN+SOC single point with band energies (64 atoms, 18 k-points, with a search for the band edges over many further k-points): 5.8 min on 16 vCPUs (Intel Xeon).", "Together these used 2.1 vCPU-hours."]}}